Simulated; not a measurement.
{"material": "amorphous SiO₂/largely crystalline HfO₂ with an oxide layer of 75% Zr and 25% Al", "family": "dipole layers between amorphous silica and largely crystalline hafnia", "design": {"dopant": "Zr", "codopant": "Al", "share": 25}, "added_cations_1e14_per_cm2": {"Al": 1.81, "Zr": 5.44}, "method": "Learned potentials made this structure. NEP89 quenched the two films, and PET-MAD relaxed them, and then, with every mass set to 25 u, melted the middle of the stack at 5000 K, held it at 3200 K for 4.5 ps, cooled it to 1400 K in 9 ps and then to 100 K, and relaxed it. r²SCAN at 500 eV (PAW, Γ point, dipole correction) then relaxed it for up to 12 steps, towards 0.12 eV/Å. Atoms tagged 0 stayed where the potentials put them, and those tagged 2 moved as one body. The undoped stacks' and crystalline oxides' values were calculated beforehand in the DFT code, with the same PAW files. A threshold shift is the vacuum step of a blank, which is the same stack with a layer of HfO₂, less this stack's.", "check_against_measurements": "This method missed its check: for six elements, differences between mean shifts were 0.32 V off, where 0.25 was allowed and predicting no change gives 0.44. That supports a large change's direction, and not its size. The other quantities are unchecked. Measured with Al alone, in other stacks: +40 mV for each 10¹⁴/cm² (Suarez-Segovia et al., IEEE Electron Device Letters), and +0.12 V for 0.56 nm of its oxide (Zheng et al., IEEE Transactions on Electron Devices, 2022). No measured shift was compared for Zr.", "limits": "There is no silicon channel, gate metal or fixed charge, and the layer was put at the interface by hand. The potentials have no explicit long-range electrostatics. PET-MAD's energies favour large dipoles more than r²SCAN's do, so it probably exaggerates differences between layers. The slab's free faces can set its gap. The melt's height is fixed by an assumed volume for each oxide, which the added thickness mostly repeats.", "note": "This is one small glass. Its step scatters from glass to glass by 0.6 to 1.2 V, depending on the layer, so only the mean of many is a prediction. A state's shares are as the DFT code divides it among the atoms, and another division would give other shares.", "zero_of_the_shifts": "The blank only adds HfO₂ to HfO₂, which should shift nothing, yet its vacuum step lies 0.26 ± 0.05 V from that of the stack with no layer, for an unknown cause. So the zero of these shifts is unsure by about that much, and those from the blank were mostly more negative than the measured ones. This layer's mean shift is negative from the blank and positive from the stack with no layer, so the calculation doesn't show which way it moves a threshold.", "threshold_shift_of_all_cells_V": {"mean": -0.049, "standard_error": 0.066, "cells": 128, "mean_from_the_stack_with_no_layer": 0.216}, "r2SCAN": {"vacuum_step_hafnia_less_silica_eV": -2.057, "slab_gap_eV": 4.249, "highest_filled_state_shares": {"Si": 0.01, "O": 0.94, "Hf": 0.02, "Al": 0.0, "Zr": 0.02}, "lowest_empty_state_shares": {"Si": 0.0, "O": 0.4, "Hf": 0.54, "Al": 0.0, "Zr": 0.05}, "threshold_shift_V": 0.205, "largest_force_left_eV_per_angstrom": 0.102, "dopants": {"Al": {"effective_coordination_number": 3.79, "oxygen_bond_angstrom": 1.77, "share_of_its_oxygens_on_Si": 0.38, "share_of_its_oxygens_on_Hf": 0.38}, "Zr": {"effective_coordination_number": 4.88, "oxygen_bond_angstrom": 2.043, "share_of_its_oxygens_on_Si": 0.35, "share_of_its_oxygens_on_Hf": 0.48}}, "Si_O_Si_bridges": 42, "oxygens_on_one_Si": 12, "O_O_bonds": 0}, "structure_from_the_learned_potentials": {"cell_angstrom": [10.5, 10.5, 29.0], "elements": "Si Si Si O O O O O Si O O O O O O O O O Si O Si O O O Si O O O O O Si O Si O O Si Si O Si Si Si O O O Si O O O Si O O Si O Si Si O O O O O O O O Si O O O Si Si O Si Si Hf O O Hf Hf O Hf O O O O O O Hf O Hf O Hf Hf O O Hf Hf O O O O Hf O O Hf O O O O Hf Hf Hf O Hf O O O O O Hf O O O O O Hf O Hf Hf O Hf O O O Hf O Hf O O O O O Hf O O O Al Zr O Zr O Al O O Zr O O O O O Zr O O Zr Zr O O O O", "tags": "10100011001001011011010010101011010110001111011001101101000110010101100012212221222112122222121212221112112111221111212111212122111122222121112111111111111111111111111", "positions_angstrom": [[5.108, 9.458, 10.691], [5.356, 6.507, 5.91], [5.53, 1.613, 9.283], [4.18, 5.397, 5.749], [1.628, 4.806, 5.677], [1.114, 8.47, 7.844], [5.139, 2.444, 10.64], [4.556, 8.666, 18.015], [8.049, 5.33, 6.122], [6.78, 2.412, 8.575], [9.408, 1.519, 10.112], [6.089, 2.103, 6.058], [2.906, 4.525, 7.973], [4.583, 6.106, 17.592], [0.042, 10.028, 6.045], [9.859, 1.149, 12.68], [6.203, 4.035, 12.559], [6.75, 5.894, 5.317], [2.829, 5.619, 9.215], [5.726, 9.304, 12.157], [1.043, 8.726, 6.252], [5.397, 8.082, 9.857], [2.514, 9.02, 5.693], [9.442, 9.755, 8.378], [0.423, 1.756, 9.569], [4.476, 9.098, 7.596], [2.112, 6.737, 12.274], [7.927, 3.803, 6.63], [1.469, 9.868, 12.579], [8.487, 1.21, 6.827], [0.233, 4.708, 10.411], [1.58, 0.908, 10.315], [0.017, 8.71, 9.002], [0.79, 3.267, 9.984], [3.513, 2.834, 6.036], [2.214, 4.372, 14.451], [8.73, 0.972, 11.472], [0.571, 7.324, 5.591], [4.574, 1.642, 6.409], [4.758, 7.742, 8.43], [4.586, 4.81, 16.49], [3.49, 9.683, 10.775], [5.845, 0.123, 9.841], [5.181, 1.784, 13.341], [0.358, 5.767, 6.03], [1.437, 2.985, 14.518], [0.86, 8.976, 10.334], [5.62, 6.753, 7.493], [9.351, 6.058, 8.556], [1.338, 5.74, 9.83], [9.27, 4.931, 9.714], [4.083, 9.208, 6.015], [3.703, 5.349, 10.595], [0.722, 6.216, 12.944], [9.804, 0.37, 7.249], [9.591, 7.436, 9.333], [4.896, 7.964, 5.291], [0.142, 5.61, 7.651], [4.504, 1.344, 8.014], [7.35, 1.717, 11.773], [3.087, 4.427, 13.071], [0.369, 1.413, 7.954], [4.37, 0.25, 5.592], [3.431, 5.763, 12.158], [9.456, 5.36, 5.295], [0.1, 5.031, 11.999], [3.315, 7.041, 8.596], [1.928, 9.993, 11.042], [5.951, 2.516, 12.094], [8.207, 6.273, 7.442], [3.06, 4.377, 6.35], [7.349, 2.369, 7.039], [7.847, 3.559, 15.759], [9.952, 5.163, 23.653], [6.456, 7.97, 23.708], [8.36, 10.232, 19.552], [1.206, 9.121, 23.277], [9.954, 10.413, 23.654], [8.203, 3.871, 23.282], [6.418, 2.089, 16.256], [1.204, 7.651, 21.887], [1.202, 5.127, 21.695], [2.953, 5.164, 23.649], [9.83, 3.796, 19.612], [9.538, 2.485, 16.378], [2.954, 1.288, 22.179], [1.254, 3.481, 17.984], [8.206, 9.12, 23.282], [6.451, 2.721, 23.709], [6.453, 1.284, 22.184], [1.204, 3.871, 23.277], [8.202, 2.4, 21.895], [4.706, 3.675, 17.696], [2.955, 6.538, 22.179], [8.114, 5.036, 19.525], [4.712, 10.377, 21.696], [6.693, 9.074, 19.239], [2.955, 7.974, 23.704], [4.709, 5.128, 21.697], [4.704, 3.871, 23.279], [3.088, 6.286, 19.988], [4.755, 1.051, 18.186], [1.212, 10.173, 19.611], [8.205, 7.65, 21.893], [7.718, 3.924, 17.846], [6.296, 6.284, 19.855], [8.203, 5.124, 21.698], [2.888, 7.615, 18.444], [10.045, 7.568, 18.426], [2.877, 2.177, 18.093], [4.707, 7.652, 21.89], [9.952, 1.285, 22.181], [2.903, 0.99, 19.933], [6.333, 3.706, 19.893], [8.248, 6.657, 18.215], [5.784, 4.791, 15.373], [8.203, 10.375, 21.699], [6.422, 2.283, 18.412], [6.453, 5.161, 23.656], [10.072, 1.024, 20.045], [5.164, 9.768, 15.066], [0.013, 10.447, 15.065], [1.202, 10.377, 21.695], [10.062, 2.287, 18.291], [9.957, 7.973, 23.705], [4.763, 10.122, 19.562], [4.708, 9.121, 23.279], [1.202, 2.4, 21.888], [1.192, 4.823, 19.545], [6.421, 0.938, 20.089], [8.191, 1.363, 18.372], [10.062, 8.901, 19.983], [6.455, 6.535, 22.183], [4.705, 2.402, 21.889], [9.953, 6.536, 22.18], [6.454, 10.411, 23.658], [2.955, 10.414, 23.647], [1.23, 6.335, 18.192], [2.952, 2.724, 23.703], [10.142, 7.841, 16.262], [4.687, 4.859, 19.614], [1.123, 0.946, 17.958], [9.954, 2.723, 23.706], [9.252, 9.578, 17.794], [0.044, 9.556, 16.574], [10.258, 1.972, 14.518], [8.74, 5.278, 15.547], [6.34, 7.542, 17.933], [8.56, 2.869, 14.099], [5.95, 5.396, 13.563], [8.758, 9.846, 11.514], [2.908, 8.962, 19.898], [8.694, 7.11, 15.05], [8.208, 9.098, 14.129], [9.95, 6.21, 20.051], [3.022, 3.721, 19.687], [4.665, 6.441, 12.953], [6.93, 7.742, 16.094], [10.009, 9.508, 13.048], [10.148, 7.39, 13.291], [1.11, 5.568, 14.384], [4.912, 1.19, 15.226], [6.29, 8.619, 13.89], [3.167, 4.722, 15.747], [1.331, 8.902, 17.841], [3.288, 1.775, 16.174], [7.107, 6.692, 13.687]]}, "structure_after_r2SCAN": {"cell_angstrom": [10.5, 10.5, 29.0], "elements": "Si Si Si O O O O O Si O O O O O O O O O Si O Si O O O Si O O O O O Si O Si O O Si Si O Si Si Si O O O Si O O O Si O O Si O Si Si O O O O O O O O Si O O O Si Si O Si Si Hf O O Hf Hf O Hf O O O O O O Hf O Hf O Hf Hf O O Hf Hf O O O O Hf O O Hf O O O O Hf Hf Hf O Hf O O O O O Hf O O O O O Hf O Hf Hf O Hf O O O Hf O Hf O O O O O Hf O O O Al Zr O Zr O Al O O Zr O O O O O Zr O O Zr Zr O O O O", "tags": "10100011001001011011010010101011010110001111011001101101000110010101100012212221222112122222121212221112112111221111212111212122111122222121112111111111111111111111111", "positions_angstrom": [[5.165, 9.435, 10.633], [5.356, 6.507, 5.91], [5.55, 1.572, 9.252], [4.18, 5.397, 5.749], [1.628, 4.806, 5.677], [1.114, 8.47, 7.844], [5.124, 2.355, 10.617], [4.763, 8.48, 17.804], [8.049, 5.33, 6.122], [6.78, 2.412, 8.575], [9.434, 1.527, 10.075], [6.089, 2.103, 6.058], [2.906, 4.525, 7.973], [4.802, 5.922, 17.383], [0.042, 10.028, 6.045], [9.897, 0.982, 12.551], [6.331, 3.934, 12.418], [6.75, 5.894, 5.317], [2.866, 5.611, 9.198], [5.787, 9.3, 12.096], [1.043, 8.726, 6.252], [5.439, 8.038, 9.843], [2.514, 9.02, 5.693], [9.442, 9.755, 8.378], [0.454, 1.751, 9.548], [4.476, 9.098, 7.596], [2.277, 6.691, 12.233], [7.927, 3.803, 6.63], [1.597, 9.879, 12.541], [8.487, 1.21, 6.827], [0.286, 4.686, 10.375], [1.619, 0.888, 10.26], [0.017, 8.71, 9.002], [0.847, 3.254, 9.946], [3.513, 2.834, 6.036], [2.399, 4.237, 14.301], [8.744, 0.862, 11.368], [0.571, 7.324, 5.591], [4.574, 1.642, 6.409], [4.758, 7.742, 8.43], [4.801, 4.634, 16.296], [3.547, 9.666, 10.681], [5.913, 0.076, 9.763], [5.23, 1.722, 13.277], [0.358, 5.767, 6.03], [1.64, 2.844, 14.3], [0.852, 8.973, 10.364], [5.62, 6.753, 7.493], [9.351, 6.058, 8.556], [1.388, 5.738, 9.83], [9.31, 4.929, 9.718], [4.083, 9.208, 6.015], [3.822, 5.334, 10.513], [0.903, 6.117, 12.886], [9.804, 0.37, 7.249], [9.603, 7.431, 9.339], [4.896, 7.964, 5.291], [0.142, 5.61, 7.651], [4.504, 1.344, 8.014], [7.365, 1.574, 11.72], [3.264, 4.358, 12.927], [0.369, 1.413, 7.954], [4.37, 0.25, 5.592], [3.594, 5.725, 12.077], [9.456, 5.36, 5.295], [0.227, 4.947, 11.975], [3.315, 7.041, 8.596], [2.001, 9.99, 10.993], [5.997, 2.42, 12.02], [8.207, 6.273, 7.442], [3.06, 4.377, 6.35], [7.349, 2.369, 7.039], [8.066, 3.414, 15.537], [10.163, 4.947, 23.41], [6.666, 7.754, 23.465], [8.563, 10.033, 19.314], [1.416, 8.905, 23.034], [10.165, 10.197, 23.411], [8.414, 3.654, 23.039], [6.639, 1.94, 16.038], [1.415, 7.435, 21.644], [1.413, 4.911, 21.452], [3.163, 4.947, 23.405], [10.04, 3.604, 19.406], [9.73, 2.314, 16.157], [3.165, 1.071, 21.935], [1.445, 3.307, 17.762], [8.417, 8.904, 23.038], [6.662, 2.504, 23.466], [6.664, 1.068, 21.941], [1.414, 3.655, 23.033], [8.412, 2.183, 21.652], [4.933, 3.49, 17.478], [3.165, 6.321, 21.935], [8.33, 4.842, 19.295], [4.923, 10.16, 21.453], [6.896, 8.882, 19.029], [3.166, 7.757, 23.461], [4.92, 4.911, 21.454], [4.915, 3.655, 23.036], [3.291, 6.09, 19.752], [4.963, 0.851, 17.915], [1.405, 9.973, 19.371], [8.415, 7.434, 21.649], [7.959, 3.719, 17.645], [6.505, 6.089, 19.638], [8.414, 4.908, 21.455], [3.088, 7.437, 18.213], [10.251, 7.373, 18.184], [3.054, 1.994, 17.89], [4.917, 7.435, 21.647], [10.162, 1.069, 21.938], [3.123, 0.784, 19.695], [6.538, 3.509, 19.669], [8.448, 6.478, 18.008], [5.996, 4.657, 15.189], [8.414, 10.159, 21.456], [6.636, 2.093, 18.18], [6.664, 4.945, 23.412], [10.274, 0.828, 19.813], [5.344, 9.603, 14.942], [0.169, 10.283, 14.864], [1.413, 10.16, 21.451], [10.249, 2.11, 18.073], [10.168, 7.756, 23.462], [4.961, 9.937, 19.314], [4.918, 8.905, 23.036], [1.412, 2.184, 21.644], [1.398, 4.643, 19.306], [6.612, 0.743, 19.846], [8.395, 1.162, 18.145], [10.272, 8.699, 19.752], [6.666, 6.318, 21.939], [4.915, 2.185, 21.646], [10.164, 6.32, 21.937], [6.665, 10.195, 23.414], [3.166, 10.197, 23.404], [1.439, 6.158, 17.961], [3.163, 2.507, 23.459], [10.339, 7.665, 16.056], [4.896, 4.664, 19.384], [1.314, 0.775, 17.745], [10.165, 2.506, 23.463], [9.462, 9.398, 17.576], [0.238, 9.378, 16.343], [10.471, 1.816, 14.321], [8.934, 5.16, 15.455], [6.538, 7.351, 17.741], [8.85, 2.858, 13.874], [6.134, 5.294, 13.41], [8.786, 9.741, 11.34], [3.098, 8.762, 19.672], [8.853, 6.96, 14.873], [8.36, 8.967, 13.951], [10.169, 6.011, 19.81], [3.23, 3.529, 19.459], [4.84, 6.382, 12.882], [7.087, 7.588, 15.896], [10.115, 9.366, 12.814], [10.319, 7.28, 13.196], [1.312, 5.45, 14.31], [5.07, 1.02, 15.12], [6.44, 8.474, 13.734], [3.37, 4.538, 15.588], [1.542, 8.733, 17.596], [3.416, 1.612, 15.984], [7.319, 6.554, 13.486]]}, "run_times": ["melt and quench of 2 cells with the learned potential PET-MAD, 64 runs (167 atoms): 2,811 to 7,148 s each on 4 vCPUs (AMD EPYC, Intel Xeon).", "r²SCAN relaxation, 128 runs (167 atoms): 130 to 963 s each on 16 vCPUs (AMD EPYC, Intel Xeon).", "HSE06 single point, 4 runs (167 atoms): 444 to 1,041 s each on 16 vCPUs (AMD EPYC, Intel Xeon)."]}